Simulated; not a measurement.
{"material": "amorphous Zn₇₈Ga₂₂ oxide", "family": "amorphous oxide semiconductors", "design": {"base": "Zn", "second": "Ga", "second_percent": 22, "third": null, "third_percent": 0, "fourth": null, "fourth_percent": 0}, "nominal_atomic_percent": {"Ga": 10.43, "O": 52.61, "Zn": 36.97}, "method": "One cell of this glass, which learned potentials quenched from the melt and DFT then relaxed. One cell's values scatter about the glass's. Springs kept the hot anions from pairing. So fast a quench leaves more disorder than a real glass has, and the composition may really crystallise or unmix. VASP then calculated the cells in r²SCAN+rVV10 at one k-point, without spin. A cell counts as relaxed if no force is over 0.15 eV/Å. A learned potential proposes how the ions follow a strain or a field, and directions in which it slides are pinned. That can leave one cell's modulus a fifth too high. The moduli are Voigt's averages, an upper bound. Neighbours are counted within 1.32 times the cation's usual distance to its three nearest anions, and their means are over the cations. The mean bond length averages each kind of bond's median. The formation energy is from the elements' crystals and molecules, whose runs had their own cutoff and k-meshes, with no correction. The electrons' responses are plain r²SCAN's. ε∞ is from our DFT code, by perturbation theory on a 3×3×3 mesh, with the cells as VASP had relaxed them. The ions' part of κ is VASP's, with Born charges from a finite field at one k-point. The spectrum is VASP's, of independent electrons on a 3×3×3 mesh, with the empty bands raised by HSE06's shift. Tauc's line is fitted where α is 30,000 to 200,000 per cm, and no gap is given where it ends well below the cells' lowest transitions. The index is at 633 nm, from our DFT code's ε∞, with that spectrum's dispersion.", "check_against_measurements": {"summary": "Against measurements on dense films and bulk glasses of oxides and oxynitrides, this method's mean error, and its root-mean-square error in a change, were: density 1% low and 5% (45 cases); Young's modulus 18% low and 21% (29 cases); index 1% high and 3% (34 cases); dielectric constant κ 3% low and 37% (76 cases); Tauc gap 13% low and 23% (31 cases, and 1 with no value). Over amorphous materials of all sorts, they were 1% high and 2% for 50 bond lengths, and 1% high and 13% for 53 coordination numbers. No formation energy or thermal conductivity was compared. Those cases had ε∞ from VASP's finite field at one k-point, so the index and κ with our DFT code's ε∞ haven't been compared with measurements.", "properties": {"density": {"bar": "met", "least_change_taken_as_resolved": "12%"}, "Young's modulus": {"bar": "missed, with an error in a change of 21% (23% among films), against a bar of 11% and 64% for predicting no change", "least_change_taken_as_resolved": "26%"}, "refractive index": {"bar": "missed, with an error in a change of 4.1% among films, against a bar of 3.5% and 19% for predicting no change", "least_change_taken_as_resolved": "7%"}, "dielectric constant κ": {"bar": "missed, with an error in a change of 37% (45% among films), against a bar of 15% and 90% for predicting no change", "least_change_taken_as_resolved": "57%"}, "mean bond length": {"bar": "missed, with an error in a change of 2.7% among films, against a bar of 2% and 22% for predicting no change", "least_change_taken_as_resolved": "4%"}, "mean coordination number": {"bar": "missed, with an error in a change of 13% (15% among films), against a bar of 10% and 69% for predicting no change", "least_change_taken_as_resolved": "17%"}}}, "atoms_in_the_cell": {"Ga": 10, "O": 51, "Zn": 36}, "density_g_per_cm3": 5.254, "youngs_modulus_gpa": 84.685, "mean_coordination": 4.196, "mean_bond_length_angstrom": 1.958, "formation_energy_ev_per_atom": -1.626, "static_dielectric_constant": 11.327, "refractive_index": 2.036, "bulk_modulus_gpa": 83.173, "shear_modulus_gpa": 31.829, "electronic_dielectric_constant": 3.933, "hse06_gap_between_levels_at_gamma_ev": 2.733, "failures": [], "structure_from_the_learned_potential": {"cubic_cell_side_angstrom": 10.767, "positions_angstrom": {"Ga": [[9.64, 5.85, 6.921], [9.231, 2.323, 3.764], [7.972, 0.735, 8.202], [9.016, 7.027, 9.781], [2.388, 3.318, 8.461], [4.812, 8.623, 3.288], [0.52, 7.442, 4.712], [0.724, 1.898, 1.505], [3.709, 7.545, 5.709], [5.998, 9.453, 6.327]], "O": [[7.558, 3.486, 0.044], [6.096, 5.26, 8.482], [9.847, 8.375, 0.031], [3.477, 5.768, 6.42], [4.136, 3.208, 7.933], [6.163, 4.252, 5.442], [10.734, 1.376, 3.19], [2.658, 1.67, 1.969], [1.659, 0.37, 5.904], [1.858, 3.503, 4.334], [4.26, 7.136, 9.489], [9.757, 1.136, 8.341], [8.396, 5.755, 5.498], [9.931, 5.678, 10.703], [2.746, 8.352, 7.178], [4.491, 9.316, 4.991], [5.12, 6.937, 4.155], [9.15, 7.269, 7.957], [1.177, 3.873, 1.244], [7.031, 2.259, 7.641], [8.229, 6.913, 2.472], [5.594, 7.675, 6.854], [7.549, 10.049, 7.207], [10.546, 8.741, 5.802], [9.36, 3.878, 2.762], [2.274, 5.091, 9.179], [9.639, 2.766, 5.505], [8.581, 10.164, 1.928], [0.925, 10.737, 0.823], [2.371, 7.46, 4.373], [9.024, 4.321, 7.811], [3.97, 10.07, 10.34], [3.491, 8.908, 2.019], [5.085, 3.516, 2.965], [1.353, 9.982, 8.851], [1.987, 2.143, 9.795], [9.989, 2.092, 0.403], [7.454, 0.137, 9.914], [6.213, 1.347, 1.171], [4.396, 4.108, 0.387], [1.78, 7.376, 0.505], [7.328, 7.726, 10.096], [6.15, 9.358, 2.364], [4.754, 10.626, 7.294], [1.233, 3.257, 7.046], [0.211, 8.6, 3.002], [0.091, 6.149, 3.336], [0.485, 6.066, 6.12], [4.432, 1.725, 5.096], [7.578, 1.573, 3.908], [7.377, 8.679, 5.071]], "Zn": [[2.896, 10.682, 1.148], [10.181, 2.774, 7.489], [5.897, 3.264, 1.138], [2.746, 6.686, 8.168], [6.04, 2.528, 4.428], [6.943, 0.317, 2.641], [0.738, 4.409, 3.05], [6.786, 6.824, 5.483], [9.35, 4.005, 0.739], [6.112, 7.272, 8.711], [1.145, 5.53, 10.73], [1.045, 9.6, 6.927], [8.831, 8.802, 6.509], [10.444, 10.306, 2.44], [0.941, 2.006, 5.317], [4.541, 5.192, 9.7], [3.337, 9.844, 8.462], [5.003, 4.678, 6.952], [0.474, 0.894, 9.611], [7.814, 8.607, 3.165], [1.916, 7.84, 2.47], [7.374, 3.888, 8.941], [0.852, 8.97, 10.422], [5.628, 0.094, 10.621], [2.894, 3.058, 0.519], [5.126, 1.779, 7.162], [8.138, 1.55, 0.355], [3.465, 0.12, 5.577], [9.996, 7.309, 1.763], [1.877, 4.76, 5.861], [5.202, 5.153, 3.756], [3.402, 2.545, 3.58], [3.678, 8.101, 0.204], [8.068, 9.296, 0.244], [8.916, 5.579, 3.634], [7.933, 3.715, 6.15]]}}, "structure_relaxed_by_dft": {"cubic_cell_side_angstrom": 10.691, "positions_angstrom": {"Ga": [[9.606, 5.839, 6.904], [9.135, 2.259, 3.761], [7.924, 0.749, 8.152], [8.89, 6.992, 9.73], [2.372, 3.274, 8.421], [4.828, 8.548, 3.204], [0.516, 7.378, 4.682], [0.743, 1.869, 1.491], [3.712, 7.497, 5.649], [5.953, 9.433, 6.227]], "O": [[7.502, 3.448, 0.047], [6.104, 5.262, 8.391], [9.729, 8.344, 0.045], [3.478, 5.713, 6.36], [4.162, 3.231, 7.996], [6.158, 4.262, 5.372], [10.684, 1.371, 3.2], [2.677, 1.654, 1.957], [1.621, 0.331, 5.818], [1.867, 3.475, 4.285], [4.184, 7.07, 9.365], [9.72, 1.094, 8.25], [8.37, 5.742, 5.48], [9.835, 5.668, 10.685], [2.705, 8.302, 7.086], [4.486, 9.299, 4.883], [5.106, 6.885, 4.089], [9.069, 7.265, 7.914], [1.152, 3.837, 1.237], [6.997, 2.284, 7.575], [8.137, 6.85, 2.431], [5.538, 7.649, 6.751], [7.477, 10.002, 7.148], [10.443, 8.684, 5.739], [9.201, 3.8, 2.735], [2.189, 5.047, 9.086], [9.581, 2.785, 5.471], [8.528, 10.202, 1.914], [0.931, 10.642, 0.841], [2.365, 7.38, 4.32], [9.021, 4.306, 7.81], [3.941, 9.98, 10.244], [3.472, 8.833, 1.978], [5.087, 3.455, 2.951], [1.324, 9.897, 8.795], [2.005, 2.101, 9.773], [9.929, 2.053, 0.38], [7.394, 0.149, 9.854], [6.123, 1.35, 1.192], [4.345, 4.236, 0.469], [1.747, 7.301, 0.505], [7.195, 7.674, 10.055], [6.146, 9.267, 2.223], [4.704, 10.561, 7.235], [1.275, 3.169, 6.968], [0.182, 8.501, 2.977], [0.047, 6.065, 3.341], [0.549, 6.049, 6.143], [4.386, 1.764, 5.139], [7.512, 1.449, 4.008], [7.329, 8.654, 4.981]], "Zn": [[2.899, 10.598, 1.133], [10.147, 2.75, 7.435], [5.853, 3.283, 1.112], [2.663, 6.626, 8.064], [6.017, 2.5, 4.445], [6.833, 0.314, 2.665], [0.717, 4.353, 3.039], [6.755, 6.785, 5.418], [9.288, 3.961, 0.727], [6.029, 7.266, 8.617], [1.13, 5.472, 10.66], [0.997, 9.532, 6.89], [8.743, 8.758, 6.462], [10.391, 10.224, 2.456], [0.93, 1.961, 5.22], [4.516, 5.119, 9.562], [3.305, 9.745, 8.391], [5.003, 4.646, 6.882], [0.455, 0.877, 9.574], [7.837, 8.578, 3.108], [1.907, 7.763, 2.445], [7.353, 3.888, 8.889], [0.821, 8.89, 10.355], [5.578, 0.095, 10.549], [2.921, 3.07, 0.544], [5.083, 1.775, 7.169], [8.08, 1.505, 0.432], [3.429, 0.122, 5.531], [9.93, 7.182, 1.72], [1.888, 4.703, 5.812], [5.179, 5.111, 3.69], [3.407, 2.518, 3.561], [3.667, 8.011, 0.186], [7.948, 9.235, 0.287], [8.798, 5.505, 3.603], [7.899, 3.713, 6.139]]}}, "run_times": ["melt and quench on the learned potential PET-MAD-S 1.6, 6 runs (95 to 99 atoms): 1,985 to 2,917 s each on 16 vCPUs (AMD EPYC, Intel Xeon).", "r²SCAN response to a field in our DFT code, 4 runs (97 to 99 atoms): 24 to 30 s each on one H100."]}